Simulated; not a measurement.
{"formula": "MgCu4Zn3", "space_group": "P4/mmm", "property": "optical response and colour of a metal", "method": {"name": "r²SCAN", "program": "dft", "known_error": "In our tests on 21 metals, its reflectance near 633 nm missed the measured one by 4 percentage points in the median, but by 19 to 28 in copper, TiN and AuAl₂, and in an earlier test by 38 in VN."}, "notes": ["The spectrum is that of independent particles, without local fields or spin–orbit coupling. The free electrons' damping isn't calculated, but taken as 0.1 eV. The transitions between bands are smeared by 0.1 eV, and their lifetimes, which would smooth peaks and dips, are left out.", "A reflectance is a flat surface's at normal incidence, and the colour is that of its mirror reflection in daylight. They and ε are means over polarisations. The film is free-standing and has that mean ε, and the sunlight is AM1.5G. The sphere is far smaller than the wavelength, and a value for a range is a mean over photon energy. The dip is the lowest clear local minimum from 390 to 750 nm, and its place is only rough.", "r²SCAN puts the filled d bands of Cu too high, so any transitions from them begin too low, in a true metal by some tenths of an eV.", "The lowest plasmon is taken as the first energy at which ε₁ rises through zero with an ε₂ under 2, or under 5 if that zero is sharp. The strongest peak of energy loss can lie far higher. Over 8 eV ε₁ often grazes zero, so the plasmon can be many eV wide, and another zero could have counted. Its energy hasn't been tested against measurement."], "values": {"unscreened_plasma_energy_of_free_electrons_eV": 8.96, "least_unscreened_plasma_energy_over_polarisations_eV": 8.77, "polarisation_of_plasmon_and_onset": "none, as they are those of the mean ε", "lowest_plasmon_eV": 13.05, "interband_onset_eV": null, "reflectance_percent": {"450 nm": 45, "550 nm": 49, "633 nm": 90, "650 nm": 93}, "permittivity_at_633_nm": {"ε1": -11, "ε2": 2.2}, "dip_in_reflectance": {"wavelength_nm": 450, "reflectance_percent": 45}, "interband_ε2": {"0.5 eV": 29, "0.75 eV": 11, "1 eV": 5.2, "1.25 eV": 2.4, "1.5 eV": 1.4, "2 eV": 1.4, "3 eV": 13, "5 eV": 4.8}, "plasmonic_quality_−ε1/ε2_at_633_nm": 5.2, "colour_CIELAB": {"L*": 81, "a*": 20, "b*": 13, "C*": 24}, "sunlight_absorbed_by_an_opaque_piece_percent": 19, "daylight_through_a_10_nm_film_percent": 52, "width_of_hyperbolic_range_eV": 0.0, "absorption_of_a_small_sphere_in_water_um2_per_um3": {"400 to 700 nm": 24, "700 to 1350 nm": 0.62}, "mean_interband_ε2_from_800_to_2500_nm": 7.7}, "structure": {"cell": {"a": 4.105, "c": 6.174}, "sites": [["Mg", "1a", 0, 0, 0], ["Cu", "4i", 0, 0.5, 0.2638], ["Zn", "1b", 0, 0, 0.5], ["Zn", "1c", 0.5, 0.5, 0], ["Zn", "1d", 0.5, 0.5, 0.5]], "relaxed_in": "r²SCAN", "starting_structure": "a calculated one from the Alexandria database"}, "ground_state": {"method": "r²SCAN", "program": "dft", "energy_above_hull_meV_per_atom": 42, "magnetic_order": "none"}, "notes_on_the_results": {"notes": ["The free electrons' plasma energy is 8.96 eV (9.0 across c and 8.8 along c). With the transitions between bands, the lowest plasmon lies at 13.05 eV, where the mean ε₁ rises through zero and ε₂, with the free electrons' part, is 1.0.", "Up to 8 eV, the mean ε₂ of the transitions between bands has a local peak of 14 at 3.2 eV. It is already over 1 at 0.3 eV, the lowest energy that is looked at, so no onset is given. But it falls under 1 higher up. Counting only energies below 5 eV, it stays there longest from 1.66 eV, and that stretch ends at 1.93 eV. A clear window, in which it stays under 1 just above the plasmon, is looked for only where the plasmon lies under 5 eV.", "At 633 nm, depending on the polarisation, it reflects 92% across c and 87% along c, a contrast of 4 points by the unrounded values.", "Between 0.5 and 5 eV, a small sphere of it in water absorbs with its most prominent peak at 2.17 eV, where its cross-section for each volume is 45 μm² per μm³ and ε is −5.3 + 4.0i for the polarisation that absorbs most. By 5 eV that cross-section has risen further, to 110. The sphere's plasmon needs ε₁ near −3.5 and a small ε₂.", "From 2.76 eV to 3.03 eV, ε₁ is negative for one polarisation and positive for another. But to count as hyperbolic it has to be larger in size than ε₂ in both, and no such range is 0.05 eV wide. Within that stretch it comes nearest at 2.88 eV, where ε is 0.99 + 11i across c and −4.0 + 14i along c."]}, "run_times": {"this_property": ["r²SCAN single point with independent-particle optics (8 atoms, 576 k-points, 97 bands, k·p interpolation between the k-points): 65 s on 4 vCPUs (AMD EPYC)."]}}